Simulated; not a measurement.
{"formula": "BaMg2Sb2", "space_group": "P-3m1", "property": "core-level binding energy in X-ray photoemission", "of": {"line": "Mg 2p3/2"}, "method": {"name": "HSE06 without the valence electrons' spin–orbit coupling, with a core electron taken out of one atom in a supercell of 45 atoms, and the valence electrons relaxed (ΔSCF)", "program": "dft", "known_error": "In our tests without moments, this calculation in HSE06 missed 25 measured lines of B to Ti by 0.45 eV on average, mostly on the low side."}, "notes": ["The hole leaves the supercell charged. The DFT code adds 0.21 eV for its periodic images, with the electrons' permittivity of 8.7 to 8.9 that it gives in r²SCAN.", "Counted from the valence band's top, an energy tells as much of that top as of the atom's charge, and a spectrum that is counted from the Fermi level would lie higher.", "If the valence band's top is mainly of the p states of Sb, spin–orbit coupling would raise it, and the energy with it, by tenths of an eV.", "The energies are the calculation's own, with no measured line to set their scale. In the supercell, the DFT code's search for a lower state of the electrons was off. Satellites, vibrations and surfaces are left out.", "The remaining notes are on the crystal's structure and ground state.", "Without spin–orbit coupling, a narrow gap in r²SCAN+rVV10 of a compound of Sb, Te, Hg or Tl can be too wide as well as too narrow.", "With spin–orbit coupling a gap in r²SCAN+rVV10 is usually too narrow, so it needn't be nearer the real one than the gap without."], "caution": "The crystal's structure or ground state is in some doubt; see the notes after the results.", "structure": {"cell": {"a": 4.773, "c": 8.145}, "sites": [["Ba", "1a", 0, 0, 0], ["Mg", "2d", "1/3", "2/3", 0.3764], ["Sb", "2d", "1/3", "2/3", 0.7316]], "relaxed_in": "r²SCAN+rVV10", "starting_structure": "a measured one from the Crystallography Open Database"}, "values": {"binding_energy_from_the_valence_band_top_eV": 49.9, "counted_from": "the valence band's top"}, "ground_state": {"method": "r²SCAN+rVV10", "program": "dft", "energy_above_hull_meV_per_atom": 0, "magnetic_order": "none"}, "notes_on_the_results": {"notes": ["The same calculation in plain r²SCAN gives 51.38 eV. Part of that difference is the core's own, and alike in all of the element's crystals.", "The remaining notes are on the crystal's structure and ground state.", "Learned potentials relaxed some other structures of this formula and put them higher, and DFT didn't calculate them, so one may still be lower."]}, "run_times": {"this_property": ["HSE06 single point (5 atoms, 81 k-points): 8 s on 16 vCPUs (AMD EPYC).", "r²SCAN DFPT permittivity and Born charges with their ground state (5 atoms, 243 k-points, 1,125-point k-mesh for the density and further k-points of its own for the field's response): 19 s on 16 vCPUs (AMD EPYC).", "pydefect, image-charge correction: 1 s on 4 vCPUs (Intel Xeon).", "HSE06 ΔSCF core-level binding energy from a ground state and a spin-polarised core-hole run (45 atoms, 9 k-points): 21 min on 32 vCPUs (AMD EPYC).", "r²SCAN+rVV10 single point (5 atoms, 81 k-points): 5 s on 4 vCPUs (AMD EPYC).", "r²SCAN single point (5 atoms, 81 k-points): 5 s on 4 vCPUs (AMD EPYC).", "r²SCAN ΔSCF core-level binding energy from a ground state and a spin-polarised core-hole run (45 atoms, 9 k-points): 92 s on 16 vCPUs (AMD EPYC).", "Together these used 12 vCPU-hours."]}}